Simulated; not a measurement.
{"material": "amorphous HfSiO₄", "defect": "interstitial Li", "method": "These results are calculated by density functional theory, in the hybrid HSE06 unless a key names another functional. The film is modelled by 6 periodic cells, with no surface, which were chosen from 8 for a low energy, a wide gap and few dangling bonds. First the learned potential PET-MAD-S 1.6 quenched them from the melt at about 70 K/ps, with springs to keep hot anions from pairing. r²SCAN then aged each by keeping whichever of over 100 local disturbances lowered it, and r²SCAN+rVV10 relaxed it to zero stress. Plain r²SCAN then relaxed its atoms once more. Each site is a random hollow of a cell. The film only relaxes about the defect, and isn't melted or annealed with it, so an impurity that was there during growth may be bonded otherwise. The search can move the defect by a bond or more, and to another place at each charge. Our plane-wave PAW DFT code relaxed each charge at fixed volume and spin, first in r²SCAN (500 eV) from distorted starts and from the neighbouring charges' structures, and then in HSE06 (450 eV) from the best of those, at Γ. Spin–orbit coupling and zero-point motion are left out. Charged cells have Kumagai and Oba's correction, and vertical levels that of Gake et al., both in our own code, with the film's dielectric constants from perturbation theory in r²SCAN, at Γ in one to three of its cells.", "known_error": "In our tests, mostly on vacancies, H and main-group guests in oxides and nitrides, a site's thermodynamic level in HSE06 moved by 0.05 eV in VASP at the same structures (root mean square), by 0.2 in a cell four times as large, and by 0.2 with 60% more starts, which moved a mean of six sites by 0.1. Most hardly moved, and a few by 1 eV or more. Those starts moved HSE06's vertical levels by 0.4 eV, and formation energies in both HSE06 and r²SCAN by 0.2, apart from two sites in Si₃N₄. Where we compared them, HSE06's gaps of such cells lay from about 1.5 eV under measured ones (SiO₂ and AlN) to about 1 over (Nb₂O₅), so whether a level near an edge is in a real film's gap isn't settled.", "check_against_measurements": "In HSE06, eleven vertical levels in amorphous oxides were 0.9 eV from measured absorption, photoemission and detrapping energies (root mean square), which misses our bar of 0.6, though an absorption also has the attraction that these leave out. The error in a change was 1.2 eV, against 2.1 for predicting none. HSE06's thermodynamic levels in two silicate glasses failed against redox potentials in melts: under 80% of pairs were in order, and changes were worse than predicting none. A melt compensates each charge and these cells don't, and the errors follow the defect's charge, by about 1 eV for each unit.", "definitions": "A level is the Fermi level at which two relaxed charges are equal in energy, whatever barrier lies between them. A vertical level keeps the atoms of its first charge, and has no attraction between electron and hole. Each method's edges are its own highest filled and lowest empty levels of the same cell with nothing added. They can be tail states, and they and the film's own traps can lie on the miscoordinated atoms that a fast quench leaves. U is the level at which a charge gains an electron less that at which it loses one. It is given only at sites where every carrier is on or beside the defect, and the spin on the Li changes in both steps with no bond between anions made or broken, so its mean needn't be the difference of the mean levels. A carrier counts as spread if under about half of it lies in a sphere of 15 atoms' volume. So small a cell can't hold a shallow, hydrogen-like state. A state with no unpaired electron is spin-restricted. Each method has its own state of each charge, which is the lowest that it found, except that one with a spread carrier has to be 0.7 eV lower to count, and one with a carrier trapped elsewhere 0.5 eV. Charges that weren't tried can be lower, as the film itself can trap further carriers. A bond is any contact within 0.45 Å of the covalent radii's sum that no third atom bridges at over 80°. Formation energies have the Fermi level at the method's own valence edge, and exchange atoms with bcc Li. They leave out what the glass itself gained, where undoing the defect shows a gain. If the Li held all the change, its formal valence would be the charge. An atom's spin or share is that in its Voronoi cell.", "charges_tried": ["+1", "0"], "site": "5 of 6", "place_angstrom": [4.64, 1.54, 8.73], "the_host_cells_atoms_by_number_of_bonds_in_r2scan": {"Hf": {"5": 5, "6": 9, "7": 4}, "O": {"2": 40, "3": 29, "4": 3}, "Si": {"4": 18}}, "structure_before_relaxing_made_from_the_r2scan_host": {"lattice_angstrom": [[11.917, 0.089, -0.048], [0.1, 10.959, -0.023], [-0.044, -0.022, 11.707]], "positions_angstrom": {"Hf1": [8.77, 1.28, 11.3], "Hf2": [3.52, 7.93, 1.06], "Hf3": [5.63, 10.28, 0.23], "Hf4": [7.26, 10.35, 9.0], "Hf5": [11.68, 1.98, 4.82], "Hf6": [3.83, 9.63, 4.35], "Hf7": [6.43, 8.06, 6.2], "Hf8": [4.87, 8.41, 9.19], "Hf9": [7.52, 6.52, 8.94], "Hf10": [10.15, 3.34, 2.2], "Hf11": [7.11, 8.44, 2.9], "Hf12": [7.24, 3.29, 9.19], "Hf13": [11.33, 5.19, 5.19], "Hf14": [0.29, 3.2, 10.49], "Hf15": [1.76, 10.79, 9.39], "Hf16": [8.92, 8.49, 11.28], "Hf17": [0.06, 0.48, 0.44], "Hf18": [10.35, 4.05, 7.98], "O19": [3.36, 3.97, 8.41], "O20": [3.06, 6.53, 9.05], "O21": [10.43, 0.71, 10.25], "O22": [10.52, 1.32, 3.08], "O23": [12.01, 10.23, 8.63], "O24": [5.75, 6.94, 8.07], "O25": [9.33, 9.65, 9.22], "O26": [10.73, 4.71, 10.14], "O27": [1.11, 6.04, 4.98], "O28": [8.04, 8.33, 4.79], "O29": [8.25, 10.84, 2.82], "O30": [1.53, 7.56, 7.08], "O31": [10.36, 8.79, 5.96], "O32": [9.82, 6.41, 4.9], "O33": [5.85, 2.89, 10.71], "O34": [8.52, 4.91, 8.46], "O35": [10.9, 3.3, 6.06], "O36": [6.68, 6.6, 2.67], "O37": [0.69, 7.6, 9.62], "O38": [2.1, 0.93, 7.92], "O39": [6.04, 6.36, 5.38], "O40": [10.88, 8.17, 11.49], "O41": [10.05, 0.55, 7.5], "O42": [5.52, 9.01, 1.8], "O43": [1.62, 1.9, 5.44], "O44": [7.21, 8.32, 9.88], "O45": [6.12, 0.85, 1.35], "O46": [4.07, 4.96, 10.86], "O47": [11.17, 2.48, 0.46], "O48": [8.79, 6.39, 10.75], "O49": [5.72, 9.12, 4.58], "O50": [7.51, 0.25, 7.24], "O51": [1.34, 0.48, 1.91], "O52": [11.59, 3.72, 3.56], "O53": [8.39, 8.41, 1.4], "O54": [8.7, 1.75, 5.4], "O55": [8.72, 2.66, 7.79], "O56": [5.89, 9.38, 7.68], "O57": [8.45, 2.06, 1.49], "O58": [3.17, 10.62, 5.87], "O59": [5.26, 4.59, 3.55], "O60": [1.71, 7.49, 0.34], "O61": [3.64, 10.64, 0.53], "O62": [10.53, 9.63, 3.43], "O63": [11.61, 11.06, 5.31], "O64": [3.98, 2.03, 6.62], "O65": [7.8, 10.4, 11.31], "O66": [11.17, 5.58, 7.12], "O67": [5.84, 3.29, 7.88], "O68": [8.3, 7.44, 7.07], "O69": [1.64, 4.57, 10.28], "O70": [4.63, 8.21, 11.17], "O71": [11.74, 2.81, 8.69], "O72": [3.7, 0.37, 3.22], "O73": [0.91, 9.76, 11.18], "O74": [3.19, 7.84, 5.03], "O75": [5.96, 4.7, 0.99], "O76": [5.39, 10.35, 9.91], "O77": [4.39, 4.5, 6.05], "O78": [10.21, 10.81, 1.0], "O79": [7.63, 1.3, 9.68], "O80": [8.87, 3.71, 3.67], "O81": [2.84, 9.01, 8.9], "O82": [6.82, 2.05, 3.62], "O83": [2.78, 9.19, 2.49], "O84": [6.51, 5.19, 10.09], "O85": [8.66, 3.46, 10.85], "O86": [9.91, 4.9, 1.0], "O87": [6.94, 3.88, 5.46], "O88": [0.75, 8.63, 4.77], "O89": [1.23, 1.33, 10.74], "O90": [4.13, 6.35, 1.94], "Si91": [8.7, 1.27, 6.96], "Si92": [7.29, 1.24, 2.34], "Si93": [7.84, 2.89, 4.58], "Si94": [0.51, 8.15, 11.15], "Si95": [2.66, 1.13, 6.41], "Si96": [5.55, 4.38, 11.16], "Si97": [5.65, 4.84, 5.11], "Si98": [10.5, 10.73, 8.84], "Si99": [9.23, 7.66, 5.71], "Si100": [9.9, 10.86, 2.62], "Si101": [9.46, 4.92, 11.15], "Si102": [11.31, 9.56, 4.89], "Si103": [1.93, 7.63, 8.61], "Si104": [4.38, 3.44, 7.26], "Si105": [5.5, 5.56, 2.29], "Si106": [2.92, 10.8, 1.99], "Si107": [3.04, 4.97, 9.63], "Si108": [1.69, 7.47, 5.45], "Li109": [4.64, 1.54, 8.73]}}, "gap_in_hse06_ev": 5.92, "gap_in_r2scan_ev": 4.71, "levels": [{"charges": "+1/0", "above_valence_edge_in_hse06_ev": 4.96, "below_conduction_edge_in_hse06_ev": 0.96, "above_valence_edge_in_r2scan_ev": 4.07, "notes_on_hse06": ["Here a carrier lies mainly on the film's atoms beyond the defect's first neighbours at charge 0, in a trap that the film has anyway or that the defect made."]}], "states_in_hse06": [{"charge": "+1", "unpaired_electrons": 0, "lowest_of_the_charges_tried_at_fermi_levels": "below 4.96 eV", "formation_energy_in_r2scan_ev": -4.45, "correction_included_in_hse06_ev": 0.24, "bonds_of_the_added_Li": "O at 1.85, O at 2.11, O at 2.13 Å", "unpaired_electrons_tried_in_either_method": [0], "starts": {"HSE06": 1, "r²SCAN": 7}, "largest_force_ev_per_angstrom": 0.013, "relaxed_positions_of_atoms_that_moved_over_0.15_angstrom": {"O38": [2.28, 0.92, 8.0], "O64": [3.92, 2.1, 6.47], "O67": [5.73, 2.92, 8.04], "O76": [5.4, 10.51, 9.91], "O77": [4.55, 4.57, 6.22], "Li109": [5.04, 1.61, 9.57]}}, {"charge": "0", "unpaired_electrons": 1, "carriers": "some trapped elsewhere in the film", "lowest_of_the_charges_tried_at_fermi_levels": "above 4.96 eV", "formation_energy_in_r2scan_ev": -0.38, "bonds_of_the_added_Li": "O at 1.85, O at 2.01, O at 2.17 Å", "atoms_with_most_spin": [{"atom": "Hf15", "spin": 0.35, "from_the_added_atom_angstrom": 3.7, "bonds": "O at 1.91, O at 1.98, O at 2.08, O at 2.20, O at 2.26 Å"}, {"atom": "Hf8", "spin": 0.23, "from_the_added_atom_angstrom": 3.8, "bonds": "O at 2.00, O at 2.05, O at 2.06, O at 2.15, O at 2.15, O at 2.78 Å"}, {"atom": "O81", "spin": 0.1, "from_the_added_atom_angstrom": 4.6, "bonds": "Si at 1.66, Hf at 2.06, Hf at 2.20 Å"}], "other_minima": [{"uncorrected_energy_over_this_in_hse06_ev": 0.13, "unpaired_electrons": 1}], "unpaired_electrons_tried_in_either_method": [1], "starts": {"HSE06": 2, "r²SCAN": 12}, "largest_force_ev_per_angstrom": 0.038, "relaxed_positions_of_atoms_that_moved_over_0.15_angstrom": {"Hf1": [8.92, 1.3, 11.31], "Hf4": [7.42, 10.38, 9.02], "Hf6": [3.71, 9.54, 4.36], "Hf8": [4.7, 8.83, 9.15], "Hf9": [7.4, 6.61, 9.01], "Hf13": [11.14, 5.2, 5.07], "Hf14": [0.2, 3.05, 10.41], "Hf15": [1.86, 10.7, 9.3], "Hf17": [0.12, 0.36, 0.36], "O19": [3.43, 3.66, 8.54], "O20": [2.77, 6.16, 8.85], "O23": [12.06, 10.09, 8.53], "O24": [5.65, 7.17, 8.17], "O27": [0.91, 6.04, 4.8], "O30": [1.33, 7.37, 6.99], "O32": [9.63, 6.46, 4.84], "O37": [0.59, 7.43, 9.6], "O44": [7.33, 8.41, 9.95], "O47": [11.07, 2.35, 0.39], "O49": [5.59, 9.05, 4.59], "O56": [5.96, 9.56, 7.71], "O61": [3.78, 10.75, 0.57], "O64": [3.94, 1.96, 6.49], "O66": [11.02, 5.69, 6.98], "O67": [5.8, 2.82, 8.03], "O69": [1.66, 4.28, 10.4], "O70": [4.61, 8.38, 11.09], "O71": [11.71, 2.9, 8.55], "O74": [3.07, 7.73, 4.99], "O76": [5.57, 10.62, 9.98], "O77": [4.56, 4.44, 6.26], "O81": [2.69, 8.74, 8.75], "Si103": [1.77, 7.38, 8.51], "Si104": [4.42, 3.24, 7.31], "Si107": [2.97, 4.77, 9.63], "Si108": [1.55, 7.4, 5.38], "Li109": [5.0, 1.59, 9.63]}}]}